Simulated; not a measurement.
{"formula": "CaCeAg2Cl8", "space_group": "P2/m", "property": "Bader charges", "method": {"name": "r²SCAN+rVV10, with Bader's analysis of the density", "program": "our DFT code", "known_error": "In our tests on over 100 crystals, our DFT code's and VASP's mean charges of an element differed by 0.01 e in the median, and by about 0.3 e at most, in perchlorates, where our DFT code's match a calculation with all the electrons."}, "notes": ["Sites are numbered by element in the order of the structure's list, and are given only where an element's atoms differ by 0.05 e or more.", "A Bader charge is not an oxidation state: in a salt it's usually smaller, and in an alloy it also counts how the atoms share the space.", "Our own script averages the atoms' charges, and gives any maximum of the density on a bond between two like atoms of a non-metal or metalloid to those atoms.", "The remaining notes are on the crystal's structure and ground state.", "r²SCAN+rVV10 puts Cu's and Ag's filled d levels too high, so such a compound's gap is typically 1 to 2 eV too narrow, and can close."], "structure": {"cell": {"a": 6.105, "b": 8.142, "c": 6.38, "beta": 92.47}, "sites": [["Ag", "2i", 0, 0.2413, 0], ["Ca", "1g", 0.5, 0, 0.5], ["Ce", "1h", 0.5, 0.5, 0.5], ["Cl", "2m", 0.2403, 0, 0.158], ["Cl", "2n", 0.2371, 0.5, 0.162], ["Cl", "4o", 0.2623, 0.2598, 0.6561]], "relaxed_in": "r²SCAN+rVV10", "starting_structure": "a calculated one from the Alexandria database"}, "values": {"mean_charges_e": {"Ag": 0.69, "Ca": 1.6, "Ce": 2.19, "Cl": -0.65}, "charges_of_unlike_sites_e": {"Cl1": -0.69, "Cl2": -0.59, "Cl3": -0.65}, "mean_basin_volumes_Å3": {"Ag": 19.1, "Ca": 13.2, "Ce": 18.0, "Cl": 30.8}}, "ground_state": {"method": "r²SCAN+rVV10", "program": "our DFT code", "energy_above_hull_meV_per_atom": 40, "magnetic_order": "none"}, "run_times": {"this_property": ["Our DFT code, r²SCAN+rVV10 single point with Bader charges (12 atoms, 120 k-points): 10 s on 16 vCPUs (AMD EPYC)."]}}